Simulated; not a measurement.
{"formula": "BiMgTaO5", "space_group": "Pbca", "property": "band gap", "method": {"name": "HSE06, without phonons or spin–orbit coupling, but for the values that name the coupling", "program": "dft"}, "notes": ["HSE06's band edges were sought on its k-mesh, at points where the ground state's bands lie at or near their edges, and where its own levels pointed to a narrower gap. So a place that symmetry doesn't fix is usually taken from those bands, and is only rough.", "The change that spin–orbit coupling makes to the gap is from HSE06 made self-consistent with it.", "HSE06's band edges weren't searched for again with the coupling, so its gap with that may really be narrower.", "Coordinates of k are in the reciprocal axes of the conventional cell."], "caution": "The crystal's structure or ground state is in some doubt; see the notes after the results.", "values": {"band_gap_eV": 4.33, "gap_type": "indirect", "valence_top_at": "near k = (0.3, 0, 0)", "conduction_bottom_at": "Γ", "least_direct_gap_eV": 4.45, "least_direct_gap_at": "near k = (0.06, 0.18, 0)", "band_gap_with_spin_orbit_eV": 3.98, "least_direct_gap_with_spin_orbit_eV": 4.09}, "structure": {"cell": {"a": 5.299, "b": 15.627, "c": 9.892}, "sites": [["Bi", "8c", 0.0732, 0.249, 0.1355], ["Mg", "8c", 0.0141, 0.0828, 0.3478], ["Ta", "8c", 0.0708, 0.0638, 0.8832], ["O", "8c", 0.0487, 0.6726, 0.6928], ["O", "8c", 0.1778, 0.5509, 0.4757], ["O", "8c", 0.1876, 0.6219, 0.989], ["O", "8c", 0.2219, 0.6698, 0.273], ["O", "8c", 0.2285, 0.5081, 0.7385]], "relaxed_in": "r²SCAN", "starting_structure": "a calculated one from the Alexandria database"}, "ground_state": {"method": "r²SCAN", "program": "dft", "energy_above_hull_meV_per_atom": 41, "band_gap_eV": 3.58, "band_gap_with_spin_orbit_eV": 3.22, "magnetic_order": "none"}, "notes_on_the_results": {"notes": ["The remaining notes are on the crystal's structure and ground state.", "Learned potentials relaxed some other structures of this formula and put them higher, and DFT didn't calculate them, so one may still be lower.", "The ground state's band edges weren't searched for again with spin–orbit coupling, so its gap with that may be too wide."], "on_the_method": {"known_error": "In our tests on 35 oxides of early transition metals to which it gave over 4 eV, HSE06's gap was always wider than the measured one, mostly an edge of absorption, by 1.0 eV on average."}}, "run_times": {"this_property": ["HSE06 single point with band energies, 2 runs (64 atoms, 6 k-points): 32 s (bands at 2 k-points) and 72 s (bands at 8 k-points) on 32 vCPUs (Intel Xeon).", "HSE06+SOC single point with band energies (64 atoms, 6 k-points, bands at 2 k-points): 6.3 min on 32 vCPUs (Intel Xeon).", "Together these used 4.3 vCPU-hours."]}}